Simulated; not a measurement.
{"formula": "BaPdAgSn2", "space_group": "P4/nmm", "property": "plasma frequency and Fermi velocity", "method": {"name": "r²SCAN", "program": "The DFT code and BoltzTraP2 26.3.1", "known_error": "In our tests on 28 metals, its plasma frequencies missed the measured ones by 13% in the median and were mostly too high, most of all in the magnets Fe and FeSn, at 1.7 and 2.6 times the measured."}, "notes": ["BoltzTraP2 interpolated the bands from 544 irreducible k-points. The sums over the Fermi surface are at 300 K, without spin–orbit coupling. The plasma frequency is Drude's, unscreened. All electrons are taken to have one mean free path λ, which isn't calculated. Correlations that make electrons heavier are left out."], "values": {"plasma_frequency_eV": 4.65, "rms_fermi_velocity_1e5_m_per_s": 6.61, "resistivity_times_mean_free_path_1e-16_ohm_m2": 15.6, "lowest_plasma_frequency_eV": 3.62, "highest_plasma_frequency_eV": 5.09, "resistivity_times_mean_free_path_along_best_axis_1e-16_ohm_m2": 13.0, "resistivity_times_mean_free_path_along_worst_axis_1e-16_ohm_m2": 26.3}, "structure": {"origin_choice": 2, "cell": {"a": 4.807, "c": 11.037}, "sites": [["Ba", "2c", 0.25, 0.25, 0.2484], ["Pd", "2c", 0.25, 0.25, 0.618], ["Ag", "2a", 0.75, 0.25, 0], ["Sn", "2b", 0.75, 0.25, 0.5], ["Sn", "2c", 0.25, 0.25, 0.8634]], "relaxed_in": "r²SCAN", "starting_structure": "a calculated one from the Open Quantum Materials Database"}, "ground_state": {"method": "r²SCAN", "program": "dft", "energy_above_hull_meV_per_atom": 7, "magnetic_order": "none"}, "notes_on_the_results": {"notes": ["The plasma frequency is 5.09 eV in the ab plane and 3.62 along c, with a root mean square of 4.65. On their own k-mesh, these sums have 0.48 states per eV and atom at the Fermi level.", "The resistivity times λ is 13.0 × 10⁻¹⁶ Ω m² in the ab plane and 26.3 along c, with a harmonic mean of 15.6."]}, "run_times": {"this_property": ["r²SCAN single point with band energies (10 atoms, 192 k-points, bands at 40 k-points): 20 s on 4 vCPUs (AMD EPYC).", "r²SCAN single point with band energies, 6 runs (10 atoms, 192 k-points): from 11 s (bands at 92 k-points) to 22 s (bands at 320 k-points) on 16 vCPUs (AMD EPYC), summing to 98 s.", "BoltzTraP2, band interpolation and Boltzmann transport, 4 runs (10 atoms): from 5 s (6 bands, 216 irreducible k-points) to 9 s (7 bands, 544 irreducible k-points) on 4 vCPUs (AMD EPYC), summing to 26 s.", "Together these used 29 vCPU-minutes."]}}